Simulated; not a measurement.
{"formula": "CaGa2Te4", "space_group": "Cccm", "property": "phonon spectrum", "method": {"name": "harmonic phonons by finite displacements in r²SCAN+rVV10", "program": "The DFT code for the forces and phonopy 4.13 for the interpolation, with our own scripts for the force constants and sums", "known_error": "In our tests of r²SCAN on insulators without moments, the highest optical frequency at Γ, without any longitudinal shift, was typically 1.3% from the measured one (91 crystals) and the entropy at 298 K 1.2% (62), with nine in ten within about 6 and 4%, but one soft polar mode was 30% too low."}, "notes": ["The force constants are from frozen waves at 6 distinct wavevectors, on a superlattice that is at least 13 Å across.", "The LO–TO splitting is from Born charges and ε∞ found by perturbation theory with r²SCAN.", "The sums over the modes are given whether or not the crystal survives to each temperature, and leave out anharmonicity and thermal expansion.", "An instability between the calculated wavevectors could be missed, as could a weak one to a uniform strain.", "The Debye temperature is that of a Debye spectrum with the same mean frequency, and can lie far from the usual one, which rests on the sound waves.", "The dispersion's lines are in the reciprocal axes of the conventional cell, and run from Γ up to the wave that doubles the primitive cell. A point with * is interpolated, which is least sure for the lowest branches, and can make a real mode imaginary. At ζ = 0 the longitudinal modes have their shift for that direction.", "Wavevectors q are in the reciprocal axes of the conventional cell. After ≡ comes the shortest equivalent one.", "The values leave out spin–orbit coupling.", "The remaining notes are on the crystal's structure and ground state.", "Without spin–orbit coupling, a narrow gap in r²SCAN+rVV10 of a compound of Sb, Te, Hg or Tl can be too wide as well as too narrow."], "values": {"has_imaginary_modes": false, "highest_frequency_cm-1": 242, "optical_frequencies_at_gamma_cm-1": [32, 44, 51, 53, 59, 63, 70, 70, 75, 75, 76, 79, 79, 80, 88, 98, 108, 108, 111, 111, 117, 124, 132, 141, 142, 142, 153, 174, 175, 177, 178, 181, 181, 205, 208, 208, 219, 239, 242], "frequencies_at_zone_boundary_cm-1": {"q = (0, 0, 1/2)": [18, 18, 27, 27, 45, 45, 55, 55, 68, 68, 72, 72, 72, 72, 82, 82, 83, 83, 103, 103, 110, 110, 113, 113, 129, 129, 143, 143, 157, 157, 176, 176, 177, 177, 181, 181, 208, 208, 222, 222, 240, 240], "q = (1/2, 1/2, 0)": [36, 41, 43, 57, 57, 58, 60, 60, 62, 68, 69, 72, 73, 75, 77, 82, 86, 88, 94, 96, 102, 103, 124, 127, 129, 136, 137, 139, 142, 143, 172, 176, 176, 179, 200, 203, 212, 213, 218, 224, 229, 232], "q = (1/2, 1/2, 1/2)": [36, 45, 48, 55, 58, 58, 59, 59, 68, 70, 70, 71, 74, 74, 75, 81, 82, 89, 93, 96, 101, 101, 125, 126, 131, 134, 136, 138, 144, 144, 172, 177, 177, 179, 199, 203, 213, 213, 219, 225, 228, 230], "q = (1, 0, 0) ≡ (0, 1, 0)": [36, 43, 49, 49, 58, 60, 60, 63, 64, 64, 66, 74, 77, 79, 82, 85, 87, 91, 95, 107, 109, 116, 117, 123, 127, 135, 140, 142, 146, 147, 172, 173, 175, 178, 184, 186, 207, 219, 223, 223, 242, 242], "q = (1, 0, 1/2) ≡ (0, 1, 1/2)": [47, 47, 50, 50, 52, 52, 62, 62, 63, 63, 73, 73, 80, 80, 85, 85, 86, 86, 97, 97, 115, 115, 122, 122, 128, 128, 141, 141, 146, 146, 172, 172, 176, 176, 185, 185, 218, 218, 221, 221, 241, 241]}, "dispersion_cm-1": {"(ζ, 0, 0)": {"ζ = 0": [0, 0, 0, 33, 44, 51, 53, 59, 63, 70, 70, 75, 76, 77, 79, 79, 80, 88, 98, 108, 111, 111, 112, 117, 124, 132, 141, 142, 142, 153, 174, 175, 177, 179, 181, 196, 205, 208, 219, 225, 239, 242], "ζ = 1/2*": [39, 44, 46, 47, 53, 57, 58, 63, 66, 68, 70, 71, 71, 74, 75, 83, 88, 91, 93, 96, 103, 105, 123, 128, 129, 134, 135, 138, 142, 143, 174, 176, 176, 178, 201, 202, 211, 214, 221, 221, 230, 232], "ζ = 1": [36, 43, 49, 49, 58, 60, 60, 63, 64, 64, 66, 74, 77, 79, 82, 85, 87, 91, 95, 107, 109, 116, 117, 123, 127, 135, 140, 142, 146, 147, 172, 173, 175, 178, 184, 186, 207, 219, 223, 223, 242, 242]}, "(0, ζ, 0)": {"ζ = 0": [0, 0, 0, 32, 44, 51, 53, 59, 63, 70, 70, 75, 75, 76, 79, 80, 80, 88, 98, 108, 108, 111, 117, 117, 124, 141, 142, 142, 151, 153, 174, 175, 177, 179, 181, 184, 205, 208, 219, 224, 239, 242], "ζ = 1/2*": [18, 27, 43, 48, 51, 51, 54, 62, 62, 65, 71, 72, 76, 80, 82, 82, 83, 88, 94, 104, 110, 114, 120, 122, 124, 140, 141, 142, 146, 149, 174, 174, 175, 177, 184, 185, 206, 217, 221, 221, 240, 242], "ζ = 1": [36, 43, 49, 49, 58, 60, 60, 63, 64, 64, 66, 74, 77, 79, 82, 85, 87, 91, 95, 107, 109, 116, 117, 123, 127, 135, 140, 142, 146, 147, 172, 173, 175, 178, 184, 186, 207, 219, 223, 223, 242, 242]}, "(0, 0, ζ)": {"ζ = 0": [0, 0, 0, 32, 44, 51, 53, 59, 63, 70, 70, 75, 75, 76, 79, 79, 80, 88, 98, 108, 108, 111, 111, 117, 124, 132, 141, 142, 153, 162, 174, 175, 177, 179, 181, 181, 208, 208, 219, 225, 239, 242], "ζ = 1/4*": [9, 14, 24, 28, 38, 53, 54, 59, 63, 69, 71, 73, 74, 75, 79, 81, 83, 86, 99, 107, 109, 111, 112, 116, 126, 131, 142, 142, 154, 161, 174, 175, 177, 178, 181, 181, 208, 208, 219, 224, 239, 241], "ζ = 1/2": [18, 18, 27, 27, 45, 45, 55, 55, 68, 68, 72, 72, 72, 72, 82, 82, 83, 83, 103, 103, 110, 110, 113, 113, 129, 129, 143, 143, 157, 157, 176, 176, 177, 177, 181, 181, 208, 208, 222, 222, 240, 240]}}, "density_of_states": {"bin_width_cm-1": 20, "percent_of_modes": [0, 4, 14, 17, 12, 6, 11, 7, 10, 4, 8, 7, 1]}, "mean_frequency_cm-1": 120, "mean_frequency_by_element_cm-1": {"Ca": 117, "Ga": 162, "Te": 101}, "debye_temperature_of_the_mean_frequency_K": 231, "widest_gap_cm-1": 10, "branch_groups": [{"branches": 30, "range_cm-1": [0, 162], "kinetic_energy_percent": {"Te": 68, "Ca": 19, "Ga": 13}}, {"branches": 12, "range_cm-1": [172, 242], "kinetic_energy_percent": {"Ga": 69, "Te": 29}}], "zero_point_energy_meV_per_atom": 22.4, "vibrational_free_energy_meV_per_atom": {"50 K": 21, "100 K": 14, "200 K": -13, "298 K": -51, "600 K": -214, "1000 K": -489}, "vibrational_entropy_J_per_K_mol_atoms": {"50 K": 7.3, "100 K": 18.1, "200 K": 33.0, "298 K": 42.4, "600 K": 59.6, "1000 K": 72.2}, "isochoric_heat_capacity_J_per_K_mol_atoms": {"50 K": 11.6, "100 K": 19.1, "200 K": 23.1, "298 K": 24.1, "600 K": 24.7, "1000 K": 24.9}, "isochoric_specific_heat_at_298_K_J_per_g_K": 0.244, "mean_on_site_force_constant_N_per_m": {"Ca": 35, "Ga": 125, "Te": 96}, "rms_displacement_along_one_axis_at_298_K_Å": {"Ca": 0.143, "Ga": 0.114, "Te": 0.114}, "rms_displacement_along_one_axis_at_0_K_Å": {"Ca": 0.063, "Ga": 0.046, "Te": 0.041}, "rms_displacement_by_axis_at_298_K_Å": {"Ca": {"a": 0.16, "b": 0.138, "c": 0.13}, "Ga": {"a": 0.096, "b": 0.121, "c": 0.122}, "Te": {"a": 0.111, "b": 0.116, "c": 0.114}}}, "structure": {"cell": {"a": 6.717, "b": 11.368, "c": 11.401}, "sites": [["Ca", "4a", 0, 0, 0.25], ["Ga", "8l", 0.0018, 0.2611, 0], ["Te", "8k", 0.25, 0.25, 0.1786], ["Te", "8l", 0.2323, 0.9277, 0]], "relaxed_in": "r²SCAN+rVV10", "starting_structure": "a calculated one, made by putting other elements into a structure from the Materials Project or the Crystallography Open Database and relaxing it with the learned potential PET-OMat"}, "ground_state": {"method": "r²SCAN+rVV10", "program": "dft", "energy_above_hull_meV_per_atom": 22, "magnetic_order": "none"}, "notes_on_the_results": {"notes": ["The optical frequencies at Γ are without the shift of the longitudinal modes, which takes none above the highest.", "The zone's boundary is listed only where a wave doubles the cell. The softest mode there has 75% of its kinetic energy on Te and 20% on Ga, and moves the atoms mostly along b."]}, "run_times": {"this_property": ["r²SCAN+rVV10 single point, 58 runs: from 16 s (14 atoms, 128 k-points) to 77 s (28 atoms, 64 k-points) on 16 vCPUs (AMD EPYC), summing to 47 min.", "r²SCAN DFPT permittivity and Born charges with their ground state (14 atoms, 108 k-points, 256-point k-mesh for the density and further k-points of its own for the field's response): 84 s on 16 vCPUs (AMD EPYC).", "phonopy, phonon spectrum and thermal properties from given force constants (14 atoms): 3 s on 4 vCPUs (AMD EPYC).", "phonopy, phonon density of states from given force constants (14 atoms): 2 s on 4 vCPUs (AMD EPYC).", "phonopy, phonon dispersion from given force constants (14 atoms): 2 s on 4 vCPUs (AMD EPYC).", "Together these used 13 vCPU-hours."]}}